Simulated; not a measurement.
{"formula": "Sc12TiIn3", "space_group": "P4/mmm", "property": "orbital make-up of the electronic states", "method": {"name": "r²SCAN, with Löwdin's projections of the states", "program": "our DFT code", "known_error": "In our tests on 61 crystals, our DFT code and VASP agreed within 0.05 eV on a centre and 1 point on a share nine times in ten, but another choice of orbitals often changes a share by 10 to 60% of itself, and typically moves a centre by 0.1 eV, or by 0.3 for an early metal's d and 0.7 for a metal's p."}, "notes": ["Our DFT code projects the states on free atoms' orbitals, made orthogonal by Löwdin's method, and our own script averages over energy, so counts and shares are approximate.", "A shell's centre is the mean energy of the middle 80% of its filled states, over all its element's atoms, and its marks are the means around their 10% and 90% points. Its count includes its share of the bonds, so a formally empty shell has one too.", "Energies are from the Fermi level, and states are counted down to −17 eV. A shell may have gaps between its marks, so its centre is a mean and needn't be a level. Weight in a distant band can pull a mark far out, and the centre too.", "Densities of states are of both spins, and are converged to about 5%, except beside narrow peaks and in dips. Those at the Fermi level are averaged over about 0.1 eV, so beside a steep edge they take in its tail.", "The rest of the states lies in shells that aren't named, such as most elements' outer s, or in no orbital, as between the atoms. Most metals' empty p shells aren't projected on, so their neighbours' counts and shares take in part of that weight.", "The d shell of Sc is wide enough to take in part of the neighbours' states, so its weight in the filled states and at the Fermi level can be too high.", "These states are calculated without spin–orbit coupling, which would split In 5p.", "The remaining notes are on the crystal's structure and ground state.", "r²SCAN can give a metal moments that are too large, or that the real one lacks, and can choose the wrong order."], "structure": {"cell": {"a": 4.508, "c": 18.217}, "sites": [["Sc", "1a", 0, 0, 0], ["Sc", "1b", 0, 0, 0.5], ["Sc", "2g", 0, 0, 0.2527], ["Sc", "4i", 0, 0.5, 0.1244], ["Sc", "4i", 0, 0.5, 0.3753], ["Ti", "1c", 0.5, 0.5, 0], ["In", "1d", 0.5, 0.5, 0.5], ["In", "2h", 0.5, 0.5, 0.2507]], "relaxed_in": "r²SCAN", "starting_structure": "a calculated one from the Alexandria database"}, "values": {"filled_shells": {"Sc 3d": {"electrons_per_atom": 1.8, "centre_eV": -0.99, "lower_mark_eV": -2.8, "upper_mark_eV": -0.2}, "Ti 3d": {"electrons_per_atom": 2.8, "centre_eV": -0.77, "lower_mark_eV": -1.7, "upper_mark_eV": -0.3}, "In 5s": {"electrons_per_atom": 1.3, "centre_eV": -5.85, "lower_mark_eV": -6.8, "upper_mark_eV": -3.5}, "In 5p": {"electrons_per_atom": 2.9, "centre_eV": -1.9, "lower_mark_eV": -3.6, "upper_mark_eV": -0.7}}, "states_at_the_fermi_level_per_eV_per_atom": 0.68, "mean_states_per_eV_per_atom_in_ranges_from_the_fermi_level": {"−1.5 to 0 eV": 1.1, "−0.3 to 0 eV": 1.1, "0 to 0.3 eV": 0.85, "0 to 1.5 eV": 1.25}, "shares_at_the_fermi_level_percent": {"Sc 3d": 79, "Ti 3d": 6, "In 5p": 5, "the rest": 10}, "states_at_the_fermi_level_per_eV_per_atom_of_its_element": {"Sc 3d": 0.71, "Ti 3d": 0.67, "In 5s": 0.005, "In 5p": 0.19}}, "ground_state": {"method": "r²SCAN", "program": "our DFT code", "energy_above_hull_meV_per_atom": 49, "magnetic_order": "ferrimagnetic"}, "notes_on_the_results": {"notes": ["Within 1.5 eV of the Fermi level the density of states, per eV and atom and averaged over about 0.1 eV, is highest (1.74) at +0.90 eV. Within 1.5 eV of the Fermi level it is lowest (0.68) at the Fermi level."]}, "run_times": {"this_property": ["Our DFT code, r²SCAN single point with density of states (16 atoms, 192 k-points, 900-point k-mesh for the density of states, spin-polarised): 1.8 min on 16 vCPUs (Intel Xeon)."]}}